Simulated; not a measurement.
{"formula": "NaAgUSe3", "space_group": "Cmcm", "property": "magnetic ground state among collinear orders", "method": {"name": "r²SCAN+rVV10", "program": "dft", "known_error": "On compounds of Ce, Yb and the actinides in our tests, it told rightly whether a magnet has a net moment or is an antiferromagnet in 29 of 41, and gave moments to 30 of 43 that have no magnetic order. Its competing phases and elements may have used any of our builds. Put on one zero, their energies agreed within 0.13 meV per atom in nine of ten, but about one magnetic run in fifty ended in another state."}, "notes": ["The moments are spins alone, and a site's is that within a sphere whose radius is about 0.4 of its atom's shortest bond.", "A label such as Se1 counts that element's sites, in the structure's order.", "A partly filled 5f shell has several states in r²SCAN, and a calculation can end in one that is up to 0.1 eV per atom above the lowest, with another gap and another ranking of the magnetic orders.", "The moments on uranium are the spins alone, without the orbital moment, which opposes the spin and is usually as large or larger. The real moments on uranium, and their order, may be quite different, or they may vanish.", "r²SCAN puts the filled 5f levels of uranium too high and the empty ones too low, so the real gap may be much wider than r²SCAN's."], "caution": "Some of these results are doubtful; see the notes after them.", "structure": {"cell": {"a": 4.185, "b": 13.396, "c": 10.801}, "sites": [["Na", "4c", 0, 0.2485, 0.25], ["Ag", "4c", 0, 0.5346, 0.25], ["U", "4a", 0, 0, 0], ["Se", "4c", 0, 0.9142, 0.25], ["Se", "8f", 0, 0.3606, 0.5507]], "relaxed_in": "r²SCAN+rVV10", "starting_structure": "a calculated one from the Open Quantum Materials Database"}, "values": {"magnetic_order": "antiferromagnetic", "kind_of_order_is_decided_in_this_method": true, "net_moment_μB_per_formula_unit": 0.0, "site_moments_μB": {"U": [2.0, -2.0], "Se1": [0.04, -0.04]}, "list_of_orders": [{"order": "the ground state's order (spins opposed in all of the U–U pairs at 4.19 Å, none at 5.40 Å and half at 7.01 Å)", "energy_meV_per_magnetic_atom": -1.5}, {"order": "spins opposed in none of the U–U pairs at 4.19 Å, none at 5.40 Å and all at 7.01 Å", "energy_meV_per_magnetic_atom": -0.2}, {"order": "parallel spins", "energy_meV_per_magnetic_atom": 0}, {"order": "spins opposed in half of the U–U pairs at 4.19 Å, half at 5.40 Å and 1/4 at 7.01 Å", "energy_meV_per_magnetic_atom": 1.8}]}, "ground_state": {"method": "r²SCAN+rVV10", "program": "dft", "energy_above_hull_meV_per_atom": 14}, "notes_on_the_results": {"notes": ["By their coarse meshes of k-points, the list's energies can be several meV off.", "Spins are opposed in all of the U–U pairs at 4.18 Å and in none at 5.40 Å. The spins form alternating (110) layers, 4.0 Å apart.", "This is the lowest state found from 11 collinear starts. The list's distances and energies, per U, are from rougher runs with fewer k-points, on the structure relaxed from parallel spins. With the two compared states relaxed and with the full k-points, this state lies 5.7 meV per U below parallel spins. The list leaves out further states, from +2.5 up.", "In its magnetic order, a distortion strains the crystal by up to 0.3% and shifts atoms by up to 0.01 Å, which is averaged out in the structure that is given.", "Its bands and formation energy have no values with spin–orbit coupling, since the further runs for that didn't find the crystal's gap again, even without the coupling.", "The sizes of their spin moments in μB with the coupling, and in brackets without it, are: U 1.86 (2.02)."]}}